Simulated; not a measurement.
{"formula": "Ba2HgSb2", "space_group": "Cmc2_1", "property": "orbital make-up of the electronic states", "method": {"name": "r²SCAN+rVV10, with Löwdin's projections of the states", "program": "our DFT code", "known_error": "In our tests on 61 crystals, our DFT code and VASP agreed within 0.05 eV on a centre and 1 point on a share nine times in ten, but another choice of orbitals often changes a share by 10 to 60% of itself, and typically moves a centre by 0.1 eV, or by 0.3 for an early metal's d and 0.7 for a metal's p."}, "notes": ["Our DFT code projects the states on free atoms' orbitals, made orthogonal by Löwdin's method, and our own script averages over energy, so counts and shares are approximate.", "A shell's centre is the mean energy of the middle 80% of its filled states, over all its element's atoms, and its marks are the means around their 10% and 90% points. Its count includes its share of the bonds, so a formally empty shell has one too.", "Energies are from the valence-band top, and states are counted down to −17 eV. A shell may have gaps between its marks, so its centre is a mean and needn't be a level. Weight in a distant band can pull a mark far out, and the centre too.", "The shares of the highest filled and the lowest empty state are means over any states that are degenerate with them. Those within 0.3 eV can differ, since a flatter band nearby can outweigh that state.", "The rest of the states lies in shells that aren't named, such as most elements' outer s, or in no orbital, as between the atoms. Most metals' empty p shells aren't projected on, so their neighbours' counts and shares take in part of that weight.", "The empty d shell of Ba is projected on for the shares, and not for the counts.", "The d shell of Ba is wide enough to take in part of the neighbours' states, so its weight in the filled states can be too high.", "These states are calculated without spin–orbit coupling, which would split Ba 5p, Hg 5d and Sb 5p, and could mix or swap the make-up of the band edges.", "The remaining notes are on the crystal's structure and ground state.", "The ground state's two gaps alone don't show whether spin–orbit coupling has inverted the bands.", "With spin–orbit coupling a gap in r²SCAN+rVV10 is usually too narrow, unless the bands are inverted, so it needn't be nearer the real one than the gap without."], "caution": "The crystal's structure or ground state is in some doubt; see the notes after the results.", "values": {"filled_shells": {"Ba 5p": {"electrons_per_atom": 6.0, "centre_eV": -13.6, "lower_mark_eV": -13.9, "upper_mark_eV": -13.1}, "Hg 5d": {"electrons_per_atom": 10.0, "centre_eV": -7.17, "lower_mark_eV": -7.8, "upper_mark_eV": -6.8}, "Sb 5s": {"electrons_per_atom": 1.8, "centre_eV": -8.6, "lower_mark_eV": -9.5, "upper_mark_eV": -5.9}, "Sb 5p": {"electrons_per_atom": 4.7, "centre_eV": -1.49, "lower_mark_eV": -4.1, "upper_mark_eV": -0.7}}, "shares_within_0.3_eV_of_the_valence_band_top_percent": {"Sb 5p": 78, "Ba 5d": 15, "Hg 5d": 2, "the rest": 4}, "shares_within_0.3_eV_of_the_conduction_band_bottom_percent": {"Sb 5p": 34, "Ba 5d": 28, "Sb 5s": 9, "Hg 5d": 1, "the rest": 29}, "shares_of_the_highest_filled_state_percent": {"Sb 5p": 86, "Ba 5d": 8, "Hg 5d": 2, "the rest": 3}, "shares_of_the_lowest_empty_state_percent": {"Sb 5p": 30, "Ba 5d": 21, "Sb 5s": 13, "the rest": 35}}, "structure": {"cell": {"a": 4.904, "b": 18.288, "c": 8.347}, "sites": [["Ba", "4a", 0, 0.0285, 0], ["Ba", "4a", 0, 0.207, 0.3305], ["Hg", "4a", 0, 0.4097, 0.1561], ["Sb", "4a", 0, 0.1685, 0.7349], ["Sb", "4a", 0, 0.4333, 0.7901]], "relaxed_in": "r²SCAN+rVV10", "starting_structure": "a calculated one, made by putting other elements into a structure from the Materials Project or the Crystallography Open Database and relaxing it with the learned potential PET-OMat"}, "ground_state": {"method": "r²SCAN+rVV10", "program": "our DFT code", "energy_above_hull_meV_per_atom": 23, "magnetic_order": "none"}, "notes_on_the_results": {"notes": ["The highest energy at which Ba 5p holds most of the states is −13.18 eV, and the next band begins 3.55 eV above that.", "The remaining notes are on the crystal's structure and ground state.", "The crystal lies 23 meV per atom above another structure of this formula, one built by analogy with a form of Ba₂HgBi₂, in space group Pbcm.", "In r²SCAN+rVV10, a gap as narrow as this crystal's is often half the real one, or less."]}, "run_times": {"this_property": ["Our DFT code, r²SCAN+rVV10 single point with density of states, 2 runs (10 atoms, 144 k-points, 1,008-point k-mesh for the density of states): 2.5 to 2.9 min each on 16 vCPUs (Intel Xeon).", "Of these, the runs added for the analysis of the shells (methods run: r²SCAN+rVV10) used 40 vCPU-minutes.", "Of these, the runs added for the analysis of the band edges (methods run: r²SCAN+rVV10) used 47 vCPU-minutes.", "A calculation may also rest on runs that weren't added for it."]}}